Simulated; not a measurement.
{"formula": "HgGa4As4Se", "space_group": "R3m", "property": "vacancy", "of": {"defect": "Se vacancy", "charge": 0}, "method": {"name": "r²SCAN+rVV10 supercell, relaxed in a fixed cell", "program": "dft", "known_error": "In 25 pure metals the vacancy's energy was 0.3 eV from the measured one on average and up to 1.1 eV off, and five vacancies other than O's in compounds with a gap were 0.2 to 1.1 eV too low; no alloy or metallic compound was checked, and of magnetic compounds only two oxides, whose O vacancies were 0.3 and 0.9 eV too high."}, "notes": ["It is in a supercell of 70 atoms that repeats every 10.7 Å.", "In the compound the chemical potential of Se is at most its element's, and wherever it is lower, the vacancy costs less by as much.", "Only the neutral defect was calculated, though in a crystal with a gap a charged one may cost less.", "The values leave out spin–orbit coupling.", "The remaining notes are on the crystal's structure and ground state.", "Without spin–orbit coupling, a narrow gap in r²SCAN+rVV10 of a compound of Sb, Te, Hg or Tl can be too wide as well as too narrow.", "With spin–orbit coupling a gap in r²SCAN+rVV10 is usually too narrow, so it needn't be nearer the real one than the gap without."], "caution": "Some of these results are doubtful; see the notes after them.", "values": {"formation_energy_with_its_atom_put_in_its_element_eV": 1.47, "the_same_with_no_atom_moved_eV": 2.86, "element_as": "trigonal Se (space group P3_121)", "change_of_net_moment_muB": 0.0}, "structure": {"cell": {"a": 4.026, "c": 50.365}, "sites": [["Hg", "3a", 0, 0, 0], ["Ga", "3a", 0, 0, 0.1949], ["Ga", "3a", 0, 0, 0.3992], ["Ga", "3a", 0, 0, 0.5925], ["Ga", "3a", 0, 0, 0.7971], ["As", "3a", 0, 0, 0.0503], ["As", "3a", 0, 0, 0.2436], ["As", "3a", 0, 0, 0.4479], ["As", "3a", 0, 0, 0.8457], ["Se", "3a", 0, 0, 0.6402]], "relaxed_in": "r²SCAN+rVV10", "starting_structure": "a calculated one, made by putting other elements into a structure from the Materials Project or the Crystallography Open Database and relaxing it with the learned potential PET-OMat"}, "ground_state": {"method": "r²SCAN+rVV10", "program": "dft", "energy_above_hull_meV_per_atom": 17, "magnetic_order": "none"}, "notes_on_the_results": {"notes": ["In the unrelaxed cell, electrons or holes crowd the bands, for which our own rough estimate has taken 0.11 eV off. Without such corrections, relaxing gains 1.50 eV.", "Relaxing moves the nearest atoms: 1 Ga by 0.05 Å inwards; 3 Hg by 0.02 to 1.73 Å inwards. The distances that shorten by 0.4 Å or more, to under 3.6 Å, are 1 Ga–Hg from 4.40 to 2.76 Å, 2 Hg–Hg from 4.03 to 3.03 Å and 1 Se–Se from 4.03 to 3.57 Å.", "The crystal's gap in r²SCAN+rVV10 is 0.56 eV, and the vacancy leaves no level deep in it, and no free electrons or holes. Its filled levels lie in the valence band or near it, so any electrons that it frees lie that low, which doesn't rule out a deep donor.", "A learned potential (PET-OMat) gave DFT its first guess. It also pushed the atoms around this vacancy to look for other minima, and the lowest that it reached in that way led DFT to the form that counts. Such a search can miss a still lower one. Also relaxed: the same site from its first guess, 0.06 eV higher (its largest move is Hg's 0.74 Å and its shortest new contact is Hg–Hg at 2.87 Å)."]}, "run_times": {"this_property": ["The learned potential PET-OMat, relaxations of a supercell with a vacancy (69 atoms, 1 defect position): 51 s on 16 vCPUs (AMD EPYC).", "r²SCAN+rVV10 relaxation in a fixed cell, 4 runs (12 k-points): from 2.1 min (69 atoms, 6 steps) to 3.6 min (69 atoms, 10 steps) on 16 vCPUs (AMD EPYC), summing to 11 min.", "r²SCAN+rVV10 single point, 9 runs (69 atoms): from 85 s (12 k-points) to 2.9 min (32 k-points) on 16 vCPUs (AMD EPYC), summing to 21 min.", "r²SCAN+rVV10 single point, 2 runs (10 atoms): 27 s (84 k-points) and 61 s (224 k-points) on 4 vCPUs (AMD EPYC).", "Together these used 8.9 vCPU-hours.", "Its runs, timed or not, include those on the perfect crystal, but not any shared ones behind its element's energy."]}}